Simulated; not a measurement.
{"material": "amorphous SiO₂/largely crystalline HfO₂ with an oxide layer of 50% Ba and 50% Po", "family": "dipole layers between amorphous silica and largely crystalline hafnia", "design": {"dopant": "Ba", "codopant": "Po", "share": 50}, "added_cations_1e14_per_cm2": {"Ba": 3.63, "Po": 3.63}, "method": "Learned potentials made this structure. NEP89 quenched the two films, and PET-MAD relaxed them, and then, with every mass set to 25 u, melted the middle of the stack at 5000 K, held it at 3200 K for 4.5 ps, cooled it to 1400 K in 9 ps and then to 100 K, and relaxed it. r²SCAN at 500 eV (PAW, Γ point, dipole correction) then relaxed it for up to 12 steps, towards 0.12 eV/Å. Atoms tagged 0 stayed where the potentials put them, and those tagged 2 moved as one body. The undoped stacks' and crystalline oxides' values were calculated beforehand in the DFT code, with the same PAW files. A threshold shift is the vacuum step of a blank, which is the same stack with a layer of HfO₂, less this stack's.", "check_against_measurements": "This method missed its check: for six elements, differences between mean shifts were 0.32 V off, where 0.25 was allowed and predicting no change gives 0.44. That supports a large change's direction, and not its size. The other quantities are unchecked. No measured shift was compared for Ba. No measured shift was compared for Po.", "limits": "There is no silicon channel, gate metal or fixed charge, and the layer was put at the interface by hand. The potentials have no explicit long-range electrostatics. PET-MAD's energies favour large dipoles more than r²SCAN's do, so it probably exaggerates differences between layers. The slab's free faces can set its gap. The melt's height is fixed by an assumed volume for each oxide, which the added thickness mostly repeats.", "note": "This is one small glass. Its step scatters from glass to glass by 0.6 to 1.2 V, depending on the layer, so only the mean of many is a prediction. A state's shares are as the DFT code divides it among the atoms, and another division would give other shares.", "zero_of_the_shifts": "The blank only adds HfO₂ to HfO₂, which should shift nothing, yet its vacuum step lies 0.26 ± 0.05 V from that of the stack with no layer, for an unknown cause. So the zero of these shifts is unsure by about that much, and those from the blank were mostly more negative than the measured ones.", "threshold_shift_of_all_cells_V": {"mean": -1.152, "standard_error": 0.073, "cells": 127, "mean_from_the_stack_with_no_layer": -0.888}, "r2SCAN": {"vacuum_step_hafnia_less_silica_eV": -0.054, "slab_gap_eV": 2.148, "highest_filled_state_shares": {"O": 0.43, "Si": 0.01, "Hf": 0.01, "Ba": 0.05, "Po": 0.51}, "lowest_empty_state_shares": {"O": 0.49, "Si": 0.02, "Hf": 0.02, "Ba": 0.02, "Po": 0.46}, "threshold_shift_V": -0.944, "largest_force_left_eV_per_angstrom": 0.49, "dopants": {"Ba": {"effective_coordination_number": 5.78, "oxygen_bond_angstrom": 2.718, "share_of_its_oxygens_on_Si": 0.42, "share_of_its_oxygens_on_Hf": 0.58}, "Po": {"effective_coordination_number": 3.31, "oxygen_bond_angstrom": 2.093, "share_of_its_oxygens_on_Si": 0.43, "share_of_its_oxygens_on_Hf": 0.36}}, "Si_O_Si_bridges": 43, "oxygens_on_one_Si": 10, "O_O_bonds": 1}, "structure_from_the_learned_potentials": {"cell_angstrom": [10.5, 10.5, 30.0], "elements": "O O Si Si Si Si O Si O O O Si O O O O O O O O Si Si Si Si O O O O O O O Si O O O O O O Si O Si O O O Si Si Si Si O O Si Si Si O O O Si O O O O O O Si Si Si O O O O O O Hf O O O Hf O Hf O O Hf Hf O Hf O O O O Hf O Hf Hf O O O O O O O O O O O O O O O O Hf O O Hf Hf O Hf O O O O Hf Hf Hf O Hf Hf Hf Hf O O O O O O Hf O O O O Hf Hf O O Hf O O O O O O O O Ba Po O O Po O Ba Ba Po Ba Po O", "tags": "01000011111001110101001001000010001001101101101111101111101100010011000011211122222122212221112211222121211111121222211212121221121122211211212111111111111111111111", "positions_angstrom": [[1.488, 1.186, 7.121], [3.263, 1.176, 10.512], [5.208, 3.607, 6.465], [2.001, 6.512, 8.686], [0.108, 1.765, 7.815], [2.524, 10.424, 6.895], [5.868, 9.832, 12.868], [10.016, 1.006, 10.589], [2.346, 1.523, 13.288], [6.276, 1.269, 11.031], [7.579, 3.207, 19.014], [10.142, 4.735, 8.115], [2.964, 9.984, 8.414], [9.741, 9.936, 10.319], [4.87, 9.704, 10.404], [2.858, 5.563, 12.198], [0.076, 7.246, 5.321], [8.496, 4.445, 14.58], [6.92, 10.474, 6.333], [7.369, 9.187, 10.994], [5.449, 0.636, 6.667], [6.545, 5.991, 6.606], [3.705, 6.34, 11.075], [3.738, 6.014, 6.33], [5.057, 3.62, 8.081], [6.69, 3.704, 10.026], [7.717, 6.801, 5.85], [5.443, 2.107, 5.988], [2.614, 6.814, 5.497], [1.752, 9.341, 5.963], [2.561, 7.046, 10.113], [5.653, 4.68, 9.144], [9.348, 0.839, 7.306], [1.266, 7.563, 7.689], [9.062, 7.357, 10.187], [9.539, 5.99, 7.294], [3.376, 6.123, 7.915], [1.042, 4.659, 13.771], [9.356, 5.811, 10.743], [9.103, 8.836, 6.436], [6.135, 10.195, 11.328], [0.238, 1.772, 9.373], [10.342, 3.314, 7.335], [0.777, 0.952, 11.564], [7.232, 2.584, 11.068], [9.23, 7.217, 6.25], [2.152, 1.798, 11.603], [1.448, 9.39, 16.119], [4.661, 5.342, 10.225], [9.23, 4.749, 9.51], [1.036, 1.125, 14.366], [4.172, 0.146, 9.292], [1.45, 4.77, 12.236], [8.31, 5.539, 11.99], [0.322, 5.659, 11.428], [9.253, 4.239, 17.078], [7.633, 4.623, 13.225], [7.96, 9.428, 8.53], [6.033, 8.868, 17.32], [0.408, 2.416, 15.128], [6.523, 4.466, 6.039], [3.907, 4.44, 5.902], [3.986, 0.092, 6.147], [8.565, 8.904, 9.939], [1.427, 7.761, 6.073], [8.323, 10.082, 7.104], [6.327, 5.51, 13.676], [4.549, 7.43, 11.907], [5.176, 6.732, 6.139], [1.083, 5.178, 8.726], [6.45, 5.825, 8.257], [5.37, 0.556, 8.286], [7.592, 1.717, 20.54], [6.161, 8.256, 20.425], [7.538, 4.296, 22.857], [2.258, 2.972, 20.635], [0.399, 4.444, 15.652], [9.254, 5.605, 20.987], [7.538, 8.077, 24.236], [0.543, 6.83, 22.654], [4.038, 4.302, 22.866], [5.789, 5.413, 23.14], [4.036, 8.08, 24.241], [9.293, 8.256, 20.981], [5.788, 0.168, 23.148], [0.538, 4.301, 22.866], [9.288, 1.531, 24.628], [3.973, 5.723, 18.959], [2.287, 1.536, 24.636], [4.038, 2.832, 24.26], [5.788, 1.533, 24.626], [0.459, 6.969, 20.58], [5.751, 9.802, 19.223], [0.754, 0.401, 18.968], [2.288, 9.228, 24.672], [2.288, 3.98, 24.679], [7.211, 3.214, 12.564], [9.324, 7.924, 19.523], [9.284, 3.976, 24.678], [0.541, 9.555, 22.856], [4.03, 1.583, 22.673], [5.741, 0.439, 20.989], [2.287, 6.786, 24.619], [4.607, 0.151, 15.435], [7.537, 1.578, 22.671], [5.768, 2.968, 20.723], [0.528, 5.654, 19.046], [5.807, 5.714, 20.869], [9.322, 2.968, 20.789], [4.014, 7.005, 20.507], [7.986, 8.056, 14.562], [4.026, 6.831, 22.655], [7.653, 6.99, 20.536], [0.54, 8.078, 24.24], [5.79, 9.224, 24.668], [2.288, 0.174, 23.153], [7.538, 9.551, 22.849], [2.025, 8.196, 20.506], [1.975, 4.46, 16.868], [4.036, 9.555, 22.856], [9.335, 4.315, 19.313], [0.538, 2.831, 24.26], [2.186, 4.385, 19.162], [9.289, 6.781, 24.608], [2.4, 9.792, 19.34], [9.288, 5.412, 23.14], [2.288, 5.418, 23.144], [4.036, 1.9, 20.551], [4.047, 0.551, 18.943], [5.791, 3.978, 24.678], [0.444, 3.073, 18.86], [9.276, 0.538, 21.026], [5.786, 6.784, 24.606], [0.54, 1.583, 22.673], [7.538, 2.829, 24.256], [2.313, 5.686, 20.938], [7.591, 5.772, 18.791], [9.287, 9.221, 24.666], [4.052, 3.238, 18.831], [5.815, 4.347, 19.221], [9.29, 0.168, 23.149], [4.067, 8.473, 19.137], [7.536, 6.825, 22.652], [0.483, 1.698, 20.549], [5.36, 8.012, 14.674], [0.095, 10.454, 13.845], [1.855, 0.426, 15.676], [2.356, 0.463, 21.04], [1.877, 8.307, 14.976], [8.722, 1.919, 10.907], [5.976, 4.488, 17.01], [7.349, 0.485, 18.878], [3.257, 9.421, 13.102], [7.703, 5.478, 16.472], [2.146, 8.982, 17.471], [1.797, 3.367, 11.454], [10.087, 8.058, 14.434], [10.175, 6.392, 15.631], [3.755, 2.333, 16.462], [3.816, 7.038, 16.764], [6.475, 7.495, 12.968], [9.46, 1.131, 17.352], [6.341, 9.716, 15.521], [10.29, 9.199, 16.192]]}, "structure_after_r2SCAN": {"cell_angstrom": [10.5, 10.5, 30.0], "elements": "O O Si Si Si Si O Si O O O Si O O O O O O O O Si Si Si Si O O O O O O O Si O O O O O O Si O Si O O O Si Si Si Si O O Si Si Si O O O Si O O O O O O Si Si Si O O O O O O Hf O O O Hf O Hf O O Hf Hf O Hf O O O O Hf O Hf Hf O O O O O O O O O O O O O O O O Hf O O Hf Hf O Hf O O O O Hf Hf Hf O Hf Hf Hf Hf O O O O O O Hf O O O O Hf Hf O O Hf O O O O O O O O Ba Po O O Po O Ba Ba Po Ba Po O", "tags": "01000011111001110101001001000010001001101101101111101111101100010011000011211122222122212221112211222121211111121222211212121221121122211211212111111111111111111111", "positions_angstrom": [[1.488, 1.186, 7.121], [3.26, 1.124, 10.466], [5.208, 3.607, 6.465], [2.001, 6.512, 8.686], [0.108, 1.765, 7.815], [2.524, 10.424, 6.895], [5.744, 9.872, 12.795], [10.028, 1.023, 10.561], [2.459, 1.309, 13.227], [6.26, 1.209, 10.913], [7.726, 2.808, 18.865], [10.142, 4.735, 8.115], [2.964, 9.984, 8.414], [9.798, 9.946, 10.275], [4.894, 9.633, 10.295], [2.897, 5.681, 12.213], [0.076, 7.246, 5.321], [8.553, 4.262, 14.466], [6.92, 10.474, 6.333], [7.412, 9.183, 11.011], [5.449, 0.636, 6.667], [6.545, 5.991, 6.606], [3.775, 6.35, 11.03], [3.738, 6.014, 6.33], [5.057, 3.62, 8.081], [6.696, 3.7, 9.988], [7.717, 6.801, 5.85], [5.443, 2.107, 5.988], [2.614, 6.814, 5.497], [1.752, 9.341, 5.963], [2.573, 7.047, 10.094], [5.653, 4.68, 9.144], [9.348, 0.839, 7.306], [1.266, 7.563, 7.689], [9.14, 7.356, 10.196], [9.539, 5.99, 7.294], [3.376, 6.123, 7.915], [1.161, 4.506, 13.74], [9.42, 5.791, 10.748], [9.103, 8.836, 6.436], [6.104, 10.126, 11.286], [0.311, 1.75, 9.358], [10.342, 3.314, 7.335], [0.694, 1.163, 11.628], [7.204, 2.519, 10.981], [9.23, 7.217, 6.25], [2.216, 1.753, 11.617], [1.495, 9.075, 16.008], [4.565, 5.217, 10.174], [9.244, 4.748, 9.496], [1.112, 0.802, 14.232], [4.172, 0.146, 9.292], [1.581, 4.738, 12.226], [8.382, 5.464, 11.954], [0.39, 5.561, 11.417], [9.38, 3.826, 16.935], [7.66, 4.536, 13.138], [7.96, 9.428, 8.53], [6.152, 8.637, 17.145], [0.417, 2.098, 14.917], [6.523, 4.466, 6.039], [3.907, 4.44, 5.902], [3.986, 0.092, 6.147], [8.594, 8.905, 9.958], [1.427, 7.761, 6.073], [8.323, 10.082, 7.104], [6.357, 5.369, 13.581], [4.799, 7.379, 11.652], [5.176, 6.732, 6.139], [1.083, 5.178, 8.726], [6.45, 5.825, 8.257], [5.37, 0.556, 8.286], [7.738, 1.324, 20.403], [6.404, 7.907, 20.21], [7.697, 3.903, 22.708], [2.421, 2.574, 20.477], [0.548, 4.054, 15.604], [9.431, 5.206, 20.844], [7.698, 7.684, 24.087], [0.703, 6.438, 22.506], [4.198, 3.909, 22.718], [5.948, 5.02, 22.991], [4.196, 7.687, 24.093], [9.481, 7.858, 20.812], [5.948, -0.224, 23.0], [0.698, 3.908, 22.717], [9.448, 1.138, 24.48], [4.121, 5.324, 18.807], [2.447, 1.143, 24.487], [4.198, 2.439, 24.111], [5.948, 1.14, 24.477], [0.626, 6.553, 20.423], [5.912, 9.426, 19.027], [0.886, 0.008, 18.848], [2.448, 8.836, 24.524], [2.448, 3.588, 24.53], [7.245, 3.115, 12.478], [9.498, 7.512, 19.379], [9.444, 3.584, 24.529], [0.701, 9.162, 22.707], [4.19, 1.19, 22.524], [5.882, 0.066, 20.85], [2.446, 6.393, 24.471], [4.538, -0.22, 15.282], [7.696, 1.186, 22.522], [5.922, 2.606, 20.592], [0.693, 5.244, 18.882], [5.956, 5.344, 20.72], [9.472, 2.571, 20.641], [4.138, 6.589, 20.35], [8.137, 7.285, 14.784], [4.186, 6.438, 22.507], [7.819, 6.604, 20.392], [0.7, 7.686, 24.092], [5.95, 8.831, 24.519], [2.448, -0.219, 23.005], [7.698, 9.158, 22.701], [2.169, 7.795, 20.34], [2.145, 3.978, 16.754], [4.196, 9.163, 22.708], [9.488, 3.917, 19.172], [0.698, 2.438, 24.112], [2.352, 3.955, 18.996], [9.449, 6.388, 24.459], [2.552, 9.417, 19.199], [9.448, 5.019, 22.991], [2.447, 5.026, 22.996], [4.207, 1.502, 20.398], [4.192, 0.166, 18.8], [5.951, 3.585, 24.53], [0.589, 2.672, 18.718], [9.436, 0.143, 20.901], [5.946, 6.391, 24.458], [0.7, 1.19, 22.525], [7.698, 2.436, 24.108], [2.461, 5.288, 20.793], [7.764, 5.374, 18.684], [9.446, 8.829, 24.517], [4.232, 2.838, 18.683], [5.971, 3.961, 19.074], [9.449, -0.225, 23.0], [4.224, 8.086, 19.028], [7.696, 6.432, 22.504], [0.634, 1.295, 20.396], [4.833, 7.435, 14.432], [0.31, 10.062, 13.653], [1.875, 0.125, 15.588], [2.516, 0.07, 20.902], [1.905, 7.946, 14.914], [8.688, 1.891, 10.728], [6.172, 4.122, 16.839], [7.534, 0.102, 18.793], [3.274, 9.119, 13.08], [7.867, 5.16, 16.375], [2.221, 8.661, 17.349], [2.066, 3.36, 11.471], [10.158, 7.565, 14.493], [10.418, 6.016, 15.744], [4.054, 2.016, 16.232], [3.916, 6.783, 16.613], [6.398, 7.48, 13.29], [9.512, 0.784, 17.213], [6.466, 9.849, 15.473], [10.331, 8.869, 16.087]]}, "run_times": ["melt and quench of 2 cells with the learned potential PET-MAD, 64 runs (164 atoms): 2,503 to 6,316 s each on 4 vCPUs (AMD EPYC, Intel Xeon).", "r²SCAN relaxation, 127 runs (164 atoms): 469 to 2,619 s each on 16 vCPUs (AMD EPYC, Intel Xeon).", "HSE06 single point, 4 runs (164 atoms): 750 to 1,124 s each on 16 vCPUs (AMD EPYC, Intel Xeon)."]}